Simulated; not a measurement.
{"property": "XPS core-level shifts at a defect", "host": "anatase TiO₂", "formula": "TiO2", "space_group": "I4_1/amd", "defect": "a vacancy of Ti", "symbol": "v_Ti(-4)", "charge": -4, "series": ["Core-level shifts of the host's atoms around native defects in anatase TiO₂"], "method": "Every value is calculated by DFT, and not measured, in the plane-wave PAW program VASP 6.6.1. The cell has 162 sites, on a lattice from r²SCAN in our DFT code, with one mean-value k-point, a cutoff of 410 eV and the PAW files O and Ti_sv. The start is the lowest state of this charge in an earlier search of many sites, shapes and spins, in r²SCAN and HSE06. Its relaxation is in the meta-GGA r²SCAN, as a closed shell. That state's bonds, charges and core levels are used to choose at most three atoms, within 5.5 Å of the defect. On that structure, r²SCAN, the screened hybrid HSE06 and the GGA PBEsol give each one's binding energy as the difference of two total energies (ΔSCF), without and with a whole core hole. Its electron leaves the cell, the valence electrons relax, and the atoms and the other core electrons are held. The hole has no spin, and there is no spin–orbit coupling. Such an energy holds a constant of the PAW file, so only its shift is given, from a reference in the same supercell. Our own code aligns each cell with the perfect one by its far atoms' core levels, and takes out the potential of a charged defect's images, as Kumagai and Oba's point charges (Phys. Rev. B 89, 195205) in the crystal's calculated static permittivity. Bader charges are from critic2, with the smooth valence density summed in the whole density's basins, so they can differ from all-electron ones. The warm-ups start from neutral atoms' density, which in a charged cell draws a harmless warning from VASP's mixer (BRMIX).", "definitions": "A positive shift is to a higher binding energy. It's that between two peaks of one sample, with one Fermi level, in the limit of few defects. A defect that moves the Fermi level also moves all the peaks together, which isn't counted. A charged defect's own potential is counted, with no screening by free carriers or by a nearby defect of the other sign. The initial-state part is from the Kohn–Sham core level in the ground state, and the screening part is the rest, which is negative where the electrons screen the hole better than at the reference. The final state is the one that an SCF with a closed shell reached, and there are no satellites, widths or intensities. Few atoms lie beside a dilute defect, so a shift doesn't show that its peak could be seen. A small v is a vacancy.", "lab_check": "This method missed its lab check, whose mark was a mean miss of 25%. On 36 shifts of a host's atom with one or two known bonds changed, r²SCAN's mean miss was 0.63 eV, or 56% of the measured shifts' mean size (59% in HSE06 and 52% in PBEsol). Of the 34 that were measured at 0.3 eV or more, it gave 33 the right sign and 1 almost no shift, but it gave the smaller shift of Si–H in silicon the wrong sign. All are lines of O, C, Si, Ge or As, so no metal's line was checked, and none was measured at a lone defect in a bulk crystal. They are of the same bond at a surface, at an interface or in a film, where its strain, screening and charge differ. Our shift was too large in 13 of the 14 where our defect was charged (mostly O–H), and too small in 15 of the 22 where it was neutral. On 6 shifts between two forms of a guest, mostly in heavily doped or implanted samples, r²SCAN's mean miss was 2.55 eV (89%), with every sign right. Most of that miss is from two shifts in SiO₂ between forms of opposite charge, which it made about 2.5 times too large.", "known_error": "In our tests in r²SCAN, a cell about twice as large moved 35 shifts at 16 charged defects by a mean 0.02 eV (1.5% of their mean size) and at most 0.08, and 12 shifts at 6 neutral ones by a mean 0.04 eV (6%) and at most 0.15, at a deep defect in silicon. A cutoff of 600 eV with harder PAW files for the light elements moved 20 shifts by a mean 0.01 eV (0.7%). Like atoms' core levels in the perfect cells differ by up to 0.04 eV, and mostly by under 0.01, so a shift of under 0.1 eV means little. Searching 61 defects again, with three times the random moves, found a lower state at 7 of their 183 stable charges (4%).", "lines": [{"line": "O 1s", "atom": "O4", "which": "the O whose bonds the defect changes most, or one of several such, which is on or near a site of its own, 2.0 Å from the nearest part of the defect", "neighbours_in_r²SCAN": "2 Ti at 1.81 to 1.83 Å", "Bader_charge_in_r²SCAN_e": -1.01, "against": "the line of O in the perfect crystal", "shift_eV": {"r²SCAN": -0.72, "HSE06": -0.81, "PBEsol": -0.66}, "agreement_between_methods": "The three methods agree on the sign. They span 0.15 eV, or 21% of their mean size.", "parts_in_r²SCAN_eV": {"initial_state": -0.61, "screening": -0.11}, "alignment_and_images_included_in_r²SCAN_eV": -0.36, "reference_sites_in_r²SCAN": [{"neighbours": "3 Ti at 1.93 to 1.99 Å", "Bader_charge_e": -1.16}]}, {"line": "Ti 2p", "atom": "Ti9", "which": "of the Ti at and around the defect, the one with the largest initial-state shift, which is on or near a site of its own, 2.9 Å from the nearest part of the defect", "neighbours_in_r²SCAN": "6 O at 1.80 to 2.17 Å", "Bader_charge_in_r²SCAN_e": 2.29, "against": "the line of Ti in the perfect crystal", "shift_eV": {"r²SCAN": -0.77, "HSE06": -0.88, "PBEsol": -0.7}, "agreement_between_methods": "The three methods agree on the sign. They span 0.18 eV, or 23% of their mean size.", "parts_in_r²SCAN_eV": {"initial_state": -0.9, "screening": 0.13}, "alignment_and_images_included_in_r²SCAN_eV": -0.35, "reference_sites_in_r²SCAN": [{"neighbours": "6 O at 1.93 to 1.99 Å", "Bader_charge_e": 2.33}]}, {"line": "O 1s", "atom": "O5", "which": "of the O at and around the defect, the one with the largest initial-state shift, which is on or near a site of its own, 2.3 Å from the nearest part of the defect", "neighbours_in_r²SCAN": "2 Ti at 1.79 to 1.80 Å", "Bader_charge_in_r²SCAN_e": -1.05, "against": "the line of O in the perfect crystal", "shift_eV": {"r²SCAN": -0.85, "HSE06": -0.97, "PBEsol": -0.78}, "agreement_between_methods": "The three methods agree on the sign. They span 0.19 eV, or 22% of their mean size.", "parts_in_r²SCAN_eV": {"initial_state": -0.82, "screening": -0.03}, "alignment_and_images_included_in_r²SCAN_eV": -0.35, "reference_sites_in_r²SCAN": [{"neighbours": "3 Ti at 1.93 to 1.99 Å", "Bader_charge_e": -1.16}]}], "structure_in_r²SCAN": {"shape": "A 6-fold site of Ti is empty.", "largest_force_eV_per_Å": 0.03, "triplet_above_the_closed_shell_at_this_structure_and_k_point_eV": 2.85, "nearest_and_most_shifted_atoms": {"columns": "atom, x, y and z (Å from the defect's middle), Bader charge (e), and initial-state shift (eV; O 1s and Ti 2p) from its own site in the perfect crystal, or for one of the defect's own atoms from its reference", "rows": ["O1 -1.955 0.005 -0.445 -1.01 -0.61", "O2 -0.006 1.957 0.446 -1.01 -0.61", "O3 -0.002 -1.959 0.443 -1.01 -0.61", "O4 1.960 0.002 -0.443 -1.01 -0.61", "O5 0.003 0.002 2.340 -1.05 -0.82", "O6 -0.001 -0.002 -2.341 -1.05 -0.82", "Ti7 -1.792 0.000 -2.266 +2.29 -0.90", "Ti8 -0.001 -1.794 2.265 +2.29 -0.90", "Ti9 1.795 0.000 -2.265 +2.29 -0.90", "Ti10 -0.002 1.793 2.268 +2.29 -0.90", "Ti11 -3.720 0.000 -0.043 +2.28 -0.65", "Ti12 0.000 3.720 0.043 +2.28 -0.65", "Ti13 0.002 -3.723 0.046 +2.28 -0.66", "Ti14 3.725 -0.003 -0.046 +2.28 -0.66", "O15 1.891 -1.922 2.790 -1.18 -0.28", "O16 1.922 1.886 -2.795 -1.18 -0.31"]}, "primitive_cell_Å": ["-3.7775 0.0000 0.0000", "0.0000 -3.7775 0.0000", "1.8888 1.8888 4.7904"], "supercell_matrix": [[2, -1, 2], [1, -2, -2], [4, 1, 1]], "nearest_image_Å": 12.8}, "run_times": ["r²SCAN relaxation in VASP, with core levels and a triplet's single point (161 atoms): 1,804 s on 16 vCPUs (AMD EPYC).", "r²SCAN relaxation of the perfect cell in VASP, with core levels and Bader charges (162 atoms): 393 s on 16 vCPUs (AMD EPYC).", "r²SCAN single point in VASP, and its Bader charges in critic2, 2 runs (161 to 162 atoms): 342 to 346 s each on 16 vCPUs (AMD EPYC).", "r²SCAN single points without a core hole and with each, in VASP, from a semilocal warm-up, 3 runs (161 to 162 atoms): 614 to 1,755 s each on 16 vCPUs (AMD EPYC, Intel Xeon).", "HSE06 single point without a core hole, in VASP, from a semilocal warm-up, 2 runs (161 to 162 atoms): 1,443 to 2,854 s each on 16 vCPUs (AMD EPYC, Intel Xeon).", "HSE06 single point with a core hole, in VASP, from a semilocal warm-up, 5 runs (161 to 162 atoms): 1,610 to 3,602 s each on 16 vCPUs (AMD EPYC, Intel Xeon).", "PBEsol single points without a core hole and with each, in VASP, from a semilocal warm-up, 3 runs (161 to 162 atoms): 368 to 791 s each on 16 vCPUs (AMD EPYC).", "PBEsol single point without a core hole, in VASP, from a semilocal warm-up (162 atoms): 159 s on 16 vCPUs (AMD EPYC)."]}